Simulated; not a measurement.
{"material": "amorphous HfAl₂O₅", "defect": "interstitial Ag", "method": "These results are calculated by density functional theory, in the hybrid HSE06 unless a key names another functional. The film is modelled by 6 periodic cells, with no surface, which were chosen from 8 for a low energy and a wide gap. First the learned potential PET-MAD-S 1.6 quenched them from the melt at about 70 K/ps, with springs to keep hot anions from pairing. r²SCAN then aged each by keeping whichever of over 100 local disturbances lowered it, and r²SCAN+rVV10 relaxed it to zero stress. Plain r²SCAN then relaxed its atoms once more. Each site is a random hollow of a cell. The film only relaxes about the defect, and isn't melted or annealed with it, so an impurity that was there during growth may be bonded otherwise. The search can move the defect by a bond or more, and to another place at each charge. Our plane-wave PAW DFT code relaxed each charge at fixed volume and spin, first in r²SCAN (500 eV) from distorted starts and from the neighbouring charges' structures, and then in HSE06 (450 eV) from the best of those, at the k-point (¼, ¼, ¼), with Γ too for the band edges. Spin–orbit coupling and zero-point motion are left out. Charged cells have Kumagai and Oba's correction, and vertical levels that of Gake et al., both in our own code, with the film's dielectric constants from perturbation theory in r²SCAN, at Γ in one to three of its cells.", "known_error": "In our tests, mostly on vacancies, H and main-group guests in oxides and nitrides, a site's thermodynamic level in HSE06 moved by 0.05 eV in VASP at the same structures (root mean square), by 0.2 in a cell four times as large, and by 0.2 with 60% more starts, which moved a mean of six sites by 0.1. Most hardly moved, and a few by 1 eV or more. Those starts moved HSE06's vertical levels by 0.4 eV, and formation energies in both HSE06 and r²SCAN by 0.2, apart from two sites in Si₃N₄. Where we compared them, HSE06's gaps of such cells lay from about 1.5 eV under measured ones (SiO₂ and AlN) to about 1 over (Nb₂O₅), so whether a level near an edge is in a real film's gap isn't settled.", "check_against_measurements": "In HSE06, eleven vertical levels in amorphous oxides were 0.9 eV from measured absorption, photoemission and detrapping energies (root mean square), which misses our bar of 0.6, though an absorption also has the attraction that these leave out. The error in a change was 1.2 eV, against 2.1 for predicting none. HSE06's thermodynamic levels in two silicate glasses failed against redox potentials in melts: under 80% of pairs were in order, and changes were worse than predicting none. A melt compensates each charge and these cells don't, and the errors follow the defect's charge, by about 1 eV for each unit.", "definitions": "A level is the Fermi level at which two relaxed charges are equal in energy, whatever barrier lies between them. A vertical level keeps the atoms of its first charge, and has no attraction between electron and hole. Each method's edges are its own highest filled and lowest empty levels of the same cell with nothing added. They can be tail states, and they and the film's own traps can lie on the miscoordinated atoms that a fast quench leaves. U is the level at which a charge gains an electron less that at which it loses one. It is given only at sites where every carrier is on or beside the defect, and the spin on the Ag changes in both steps with no bond between anions made or broken, so its mean needn't be the difference of the mean levels. A carrier counts as spread if under about half of it lies in a sphere of 15 atoms' volume. So small a cell can't hold a shallow, hydrogen-like state. A state with no unpaired electron is spin-restricted. Each method has its own state of each charge, which is the lowest that it found, except that one with a spread carrier has to be 0.7 eV lower to count, and one with a carrier trapped elsewhere 0.5 eV. Charges that weren't tried can be lower, as the film itself can trap further carriers. A bond is any contact within 0.45 Å of the covalent radii's sum that no third atom bridges at over 80°. Formation energies have the Fermi level at the method's own valence edge, and exchange atoms with fcc Ag. They leave out what the glass itself gained, where undoing the defect shows a gain. If the Ag held all the change, its formal valence would be the charge. An atom's spin or share is that in its Voronoi cell.", "charges_tried": ["+3", "+2", "+1", "0", "−1"], "site": "2 of 6", "place_angstrom": [8.45, 4.79, 4.51], "the_host_cells_atoms_by_number_of_bonds_in_r2scan": {"Al": {"4": 13, "5": 8, "6": 7}, "Hf": {"6": 6, "7": 7, "8": 1}, "O": {"2": 2, "3": 49, "4": 19}}, "structure_before_relaxing_made_from_the_r2scan_host": {"lattice_angstrom": [[10.732, -0.236, -0.228], [-0.23, 10.615, 0.02], [-0.227, 0.023, 10.949]], "positions_angstrom": {"Al1": [4.7, 9.43, 9.65], "Al2": [2.92, 1.14, 8.83], "Al3": [5.49, 3.4, 0.52], "Al4": [5.31, 6.59, 3.25], "Al5": [2.24, 4.52, 8.93], "Al6": [5.73, 9.26, 7.14], "Al7": [6.22, 8.2, 0.74], "Al8": [2.58, 7.55, 4.81], "Al9": [5.25, 9.54, 4.17], "Al10": [9.05, 7.23, 0.06], "Al11": [7.95, 2.32, 3.15], "Al12": [4.5, 2.11, 3.25], "Al13": [7.86, 7.38, 3.32], "Al14": [5.04, 6.18, 6.59], "Al15": [5.91, 1.43, 9.15], "Al16": [9.43, 2.27, 7.7], "Al17": [-0.6, 1.37, 5.15], "Al18": [4.65, 0.27, 1.13], "Al19": [2.67, 4.89, 3.55], "Al20": [5.08, 3.78, 8.22], "Al21": [10.55, 3.86, 3.59], "Al22": [0.62, 2.43, 10.45], "Al23": [8.09, 4.91, 1.52], "Al24": [1.06, 1.83, 2.57], "Al25": [8.66, 4.99, 9.36], "Al26": [5.43, 4.01, 4.84], "Al27": [6.66, 6.83, 8.88], "Al28": [0.74, 5.28, 6.14], "Hf29": [8.53, -0.19, 9.1], "Hf30": [0.55, 10.45, 7.16], "Hf31": [2.9, 3.01, 6.3], "Hf32": [6.69, 1.67, 5.87], "Hf33": [3.79, 6.57, 0.07], "Hf34": [2.6, 7.97, 8.03], "Hf35": [10.46, 7.96, 4.89], "Hf36": [9.47, 9.7, 1.72], "Hf37": [1.23, 9.52, 10.48], "Hf38": [2.37, 10.08, 3.18], "Hf39": [0.43, 5.35, 0.76], "Hf40": [8.85, 2.06, 0.38], "Hf41": [9.8, 7.6, 8.19], "Hf42": [8.47, 5.2, 6.17], "O43": [7.37, 1.32, 10.04], "O44": [5.61, 3.12, 9.79], "O45": [8.56, 1.0, 2.12], "O46": [9.34, 3.96, -0.15], "O47": [6.26, 10.12, 8.63], "O48": [1.96, 6.53, 0.77], "O49": [9.52, 6.05, 1.44], "O50": [4.96, 7.33, 1.59], "O51": [9.13, 8.64, 3.42], "O52": [10.24, 9.81, 8.72], "O53": [1.07, 6.51, 4.94], "O54": [5.51, 7.72, 10.0], "O55": [2.69, 1.59, 3.19], "O56": [4.2, 3.96, 3.42], "O57": [10.38, 6.22, 6.79], "O58": [1.9, 4.11, 4.96], "O59": [4.45, 4.78, 0.48], "O60": [4.18, 9.16, 7.9], "O61": [0.35, -0.11, 5.1], "O62": [10.02, 4.21, 5.24], "O63": [8.95, 3.92, 7.9], "O64": [4.89, 0.15, 2.99], "O65": [1.16, 4.1, 10.24], "O66": [5.64, 5.45, 8.22], "O67": [8.44, 1.53, 4.71], "O68": [5.61, 9.82, 0.44], "O69": [3.46, 6.46, 3.61], "O70": [-0.24, 8.7, 0.62], "O71": [7.01, 5.95, 2.56], "O72": [1.09, 4.65, 2.64], "O73": [3.33, 3.12, 8.55], "O74": [2.4, 1.25, 7.08], "O75": [1.44, 8.68, 6.45], "O76": [8.18, 8.29, 9.41], "O77": [8.15, 6.2, 7.97], "O78": [7.16, 3.35, 1.19], "O79": [6.3, 2.51, 3.73], "O80": [7.91, 8.2, 1.21], "O81": [7.03, 3.76, 5.82], "O82": [9.57, 8.8, 6.56], "O83": [0.73, 0.12, 2.37], "O84": [0.29, 2.5, 1.15], "O85": [4.73, 2.02, 1.36], "O86": [9.45, 0.06, -0.01], "O87": [5.92, 10.25, 5.67], "O88": [3.42, 6.95, 6.39], "O89": [2.99, 6.09, 9.05], "O90": [5.65, 2.14, 7.56], "O91": [9.93, 6.18, 9.88], "O92": [-0.16, 1.77, 6.82], "O93": [1.49, 4.33, 7.38], "O94": [4.53, 2.18, 5.2], "O95": [6.24, 8.18, 3.67], "O96": [9.89, 1.83, 9.33], "O97": [4.4, 0.63, 9.7], "O98": [8.98, 3.76, 2.75], "O99": [2.82, 10.04, 1.22], "O100": [1.99, 10.06, 8.61], "O101": [8.11, 1.12, 7.39], "O102": [6.15, 7.59, 7.14], "O103": [7.46, 5.95, 10.43], "O104": [1.76, 1.18, 10.21], "O105": [3.13, 8.56, 10.18], "O106": [1.31, 8.53, 3.74], "O107": [0.9, 7.92, 9.18], "O108": [0.13, 2.37, 3.92], "O109": [3.63, 9.02, 4.52], "O110": [5.69, 5.81, 4.9], "O111": [8.69, 6.62, 4.74], "O112": [4.43, 4.34, 6.48], "Ag113": [8.45, 4.79, 4.51]}}, "gap_in_hse06_ev": 5.89, "gap_in_r2scan_ev": 4.81, "levels": [{"charges": "+3/+2", "above_valence_edge_in_hse06_ev": 0.62, "below_conduction_edge_in_hse06_ev": 5.27, "above_valence_edge_in_r2scan_ev": 0.01}, {"charges": "+2/+1", "above_valence_edge_in_hse06_ev": 1.17, "below_conduction_edge_in_hse06_ev": 4.72, "above_valence_edge_in_r2scan_ev": 0.59}, {"charges": "+1/0", "above_valence_edge_in_hse06_ev": 4.94, "below_conduction_edge_in_hse06_ev": 0.95, "above_valence_edge_in_r2scan_ev": 4.06}, {"charges": "0/−1", "above_valence_edge_in_hse06_ev": 4.15, "below_conduction_edge_in_hse06_ev": 1.74, "above_valence_edge_in_r2scan_ev": 3.31}, {"charges": "+1/−1", "above_valence_edge_in_hse06_ev": 4.54, "below_conduction_edge_in_hse06_ev": 1.34, "above_valence_edge_in_r2scan_ev": 3.69}], "vertical_levels": [{"from_charge": "+3", "to_charge": "+2", "above_valence_edge_in_hse06_ev": 2.08, "below_conduction_edge_in_hse06_ev": 3.81}, {"from_charge": "+2", "to_charge": "+3", "above_valence_edge_in_hse06_ev": -0.63, "below_conduction_edge_in_hse06_ev": 6.51, "notes_on_hse06": ["Here it lies within the valence band."]}, {"from_charge": "+2", "to_charge": "+1", "above_valence_edge_in_hse06_ev": 2.4, "below_conduction_edge_in_hse06_ev": 3.48}, {"from_charge": "+1", "to_charge": "+2", "above_valence_edge_in_hse06_ev": 0.06, "below_conduction_edge_in_hse06_ev": 5.83}, {"from_charge": "0", "to_charge": "+1", "above_valence_edge_in_hse06_ev": 3.43, "below_conduction_edge_in_hse06_ev": 2.46}, {"from_charge": "0", "to_charge": "−1", "above_valence_edge_in_hse06_ev": 5.74, "below_conduction_edge_in_hse06_ev": 0.14}, {"from_charge": "−1", "to_charge": "0", "above_valence_edge_in_hse06_ev": 2.63, "below_conduction_edge_in_hse06_ev": 3.25}], "u_by_charge_in_hse06_ev": {"+2": 0.55, "+1": 3.77, "0": -0.79}, "states_in_hse06": [{"charge": "+3", "unpaired_electrons": 0, "carriers": "on or beside the defect", "lowest_of_the_charges_tried_at_fermi_levels": "below 0.62 eV", "formation_energy_in_r2scan_ev": -1.57, "correction_included_in_hse06_ev": 1.99, "bonds_of_the_added_Ag": "O at 1.95, O at 1.97, O at 2.05, O at 2.10 Å", "other_minima": [{"uncorrected_energy_over_this_in_hse06_ev": 0.48, "unpaired_electrons": 2, "carriers": "some trapped elsewhere in the film"}], "unpaired_electrons_tried_in_either_method": [0, 2], "starts": {"HSE06": 2, "r²SCAN": 22}, "largest_force_ev_per_angstrom": 0.018, "relaxed_positions_of_atoms_that_moved_over_0.15_angstrom": {"Al2": [3.08, 1.19, 8.79], "Al3": [5.69, 3.36, 0.32], "Al8": [2.44, 7.74, 4.98], "Al10": [8.86, 6.99, 0.12], "Al12": [4.57, 2.24, 3.12], "Al15": [6.18, 1.34, 8.95], "Al16": [9.27, 2.25, 7.78], "Al18": [4.75, 0.35, 0.98], "Al21": [10.58, 3.85, 3.75], "Al23": [8.06, 4.81, 1.85], "Al24": [1.08, 2.06, 2.61], "Al27": [6.58, 6.71, 8.86], "Hf29": [8.62, -0.31, 9.25], "Hf32": [6.52, 1.72, 5.82], "Hf33": [3.92, 6.48, -0.06], "Hf35": [10.28, 8.0, 5.09], "Hf36": [9.64, 9.74, 1.91], "Hf37": [1.38, 9.62, 10.45], "Hf38": [2.49, 10.35, 3.15], "Hf39": [0.31, 5.01, 0.7], "Hf41": [9.85, 7.57, 8.36], "O43": [7.36, 1.04, 10.25], "O44": [5.95, 3.05, 9.61], "O45": [8.7, 0.98, 2.21], "O46": [9.37, 3.82, -0.28], "O47": [6.38, 9.98, 8.62], "O48": [2.02, 6.25, 0.76], "O49": [9.47, 5.86, 1.46], "O52": [10.36, 9.79, 8.86], "O53": [0.93, 6.66, 4.94], "O55": [2.75, 1.81, 3.1], "O56": [4.23, 4.14, 3.32], "O59": [4.62, 4.72, 0.19], "O61": [0.22, -0.17, 5.21], "O69": [3.04, 6.64, 3.43], "O70": [0.28, 8.62, 1.06], "O76": [8.36, 8.27, 9.68], "O80": [7.94, 8.07, 1.33], "O82": [9.51, 8.83, 6.78], "O83": [0.82, 0.33, 2.47], "O85": [4.86, 2.09, 1.27], "O86": [9.63, -0.1, 0.12], "O90": [5.35, 1.99, 7.47], "O92": [-0.34, 1.66, 6.95], "O94": [4.49, 2.31, 5.08], "O96": [9.81, 1.7, 9.37], "O98": [8.99, 3.71, 2.93], "O101": [7.78, 1.33, 7.62], "O106": [1.25, 8.72, 3.7], "O110": [5.41, 5.91, 4.85], "O111": [8.57, 6.69, 4.85], "Ag113": [12.33, 7.29, 1.97]}}, {"charge": "+2", "unpaired_electrons": 1, "carriers": "on or beside the defect", "lowest_of_the_charges_tried_at_fermi_levels": "above 0.62 eV and below 1.17 eV", "formation_energy_in_r2scan_ev": -1.56, "correction_included_in_hse06_ev": 1.12, "bonds_of_the_added_Ag": "O at 2.02, O at 2.03, O at 2.29, O at 2.51 Å", "atoms_with_most_spin": [{"atom": "Ag113", "spin": 0.46}, {"atom": "O70", "spin": 0.19, "from_the_added_atom_angstrom": 2.3, "bonds": "Al at 2.12, Hf at 2.17, Hf at 2.27, Ag at 2.29 Å"}, {"atom": "O106", "spin": 0.12, "from_the_added_atom_angstrom": 2.0, "bonds": "Ag at 2.02, Al at 2.02, Hf at 2.05, Hf at 2.23 Å"}], "unpaired_electrons_tried_in_either_method": [1], "starts": {"HSE06": 1, "r²SCAN": 18}, "largest_force_ev_per_angstrom": 0.042, "relaxed_positions_of_atoms_that_moved_over_0.15_angstrom": {"Al8": [2.51, 7.66, 4.94], "Al23": [8.06, 4.89, 1.72], "Hf33": [3.89, 6.5, -0.04], "Hf35": [10.36, 7.98, 5.0], "Hf38": [2.4, 10.26, 3.19], "Hf39": [0.33, 5.05, 0.68], "O43": [7.34, 1.15, 10.15], "O44": [5.78, 3.07, 9.71], "O46": [9.34, 3.86, -0.28], "O48": [2.0, 6.23, 0.64], "O59": [4.55, 4.73, 0.32], "O65": [1.14, 4.01, 10.12], "O69": [3.29, 6.57, 3.54], "O70": [-0.07, 8.62, 0.82], "O106": [1.24, 8.67, 3.75], "Ag113": [12.17, 7.26, 1.9]}}, {"charge": "+1", "unpaired_electrons": 0, "carriers": "on or beside the defect", "lowest_of_the_charges_tried_at_fermi_levels": "above 1.17 eV and below 4.54 eV", "formation_energy_in_r2scan_ev": -0.96, "correction_included_in_hse06_ev": 0.42, "bonds_of_the_added_Ag": "O at 2.10, O at 2.15, O at 2.37 Å", "unpaired_electrons_tried_in_either_method": [0, 2], "starts": {"HSE06": 1, "r²SCAN": 19}, "largest_force_ev_per_angstrom": 0.016, "relaxed_positions_of_atoms_that_moved_over_0.15_angstrom": {"Al23": [8.08, 4.9, 1.68], "Hf39": [0.36, 5.08, 0.68], "O48": [2.01, 6.21, 0.64], "O65": [1.13, 4.01, 10.12], "O106": [1.31, 8.66, 3.87], "Ag113": [11.85, 7.24, 1.92]}}, {"charge": "0", "unpaired_electrons": 1, "carriers": "on or beside the defect", "formation_energy_in_r2scan_ev": 3.1, "bonds_of_the_added_Ag": "O at 2.16, O at 2.25, O at 2.44, Hf at 2.93 Å", "atoms_with_most_spin": [{"atom": "Ag113", "spin": 0.27}, {"atom": "Hf38", "spin": 0.17, "from_the_added_atom_angstrom": 2.8, "bonds": "O at 2.04, O at 2.05, O at 2.12, O at 2.15, O at 2.15, O at 2.33 Å"}, {"atom": "Hf37", "spin": 0.12, "from_the_added_atom_angstrom": 2.9, "bonds": "O at 2.08, O at 2.10, O at 2.18, O at 2.19, O at 2.28, O at 2.32, O at 2.33, Ag at 2.93 Å"}], "unpaired_electrons_tried_in_either_method": [1], "starts": {"HSE06": 1, "r²SCAN": 20}, "largest_force_ev_per_angstrom": 0.038, "relaxed_positions_of_atoms_that_moved_over_0.15_angstrom": {"Al3": [5.62, 3.43, 0.43], "Al18": [4.73, 0.38, 1.01], "Al23": [8.08, 4.88, 1.77], "Hf39": [0.32, 5.04, 0.73], "O43": [7.32, 1.19, 10.12], "O44": [5.77, 3.11, 9.71], "O46": [9.34, 3.85, -0.29], "O48": [2.05, 5.98, 0.67], "O59": [4.64, 4.82, 0.34], "O65": [1.07, 4.01, 10.08], "O99": [2.87, 10.34, 1.06], "O106": [1.28, 8.63, 3.88], "Ag113": [12.34, 7.49, 1.61]}}, {"charge": "−1", "unpaired_electrons": 0, "carriers": "on or beside the defect", "lowest_of_the_charges_tried_at_fermi_levels": "above 4.54 eV", "formation_energy_in_r2scan_ev": 6.41, "correction_included_in_hse06_ev": -0.18, "bonds_of_the_added_Ag": "O at 2.31, O at 2.32, O at 2.49, Al at 2.52, O at 2.56, Al at 2.85 Å", "unpaired_electrons_tried_in_either_method": [0], "starts": {"HSE06": 1, "r²SCAN": 19}, "largest_force_ev_per_angstrom": 0.037, "relaxed_positions_of_atoms_that_moved_over_0.15_angstrom": {"Al11": [8.02, 2.12, 3.25], "Al17": [-0.44, 1.47, 5.11], "Al19": [2.88, 4.66, 3.33], "Al21": [10.38, 3.99, 3.52], "Al23": [7.96, 4.86, 1.67], "Al24": [1.3, 2.2, 2.49], "Al26": [5.41, 4.1, 4.99], "Hf36": [9.61, 9.78, 1.74], "Hf39": [0.38, 5.02, 0.73], "O46": [9.3, 3.88, -0.31], "O48": [1.88, 6.34, 0.73], "O49": [9.33, 5.94, 1.33], "O53": [1.18, 6.68, 5.2], "O55": [2.78, 1.58, 3.39], "O56": [4.54, 3.94, 3.41], "O58": [2.06, 4.17, 4.87], "O65": [1.11, 4.0, 10.08], "O67": [8.57, 1.48, 4.79], "O72": [2.02, 3.81, 2.05], "O79": [6.38, 1.96, 3.72], "O81": [7.05, 3.74, 5.65], "O83": [0.81, 0.37, 2.32], "O84": [0.15, 2.59, 1.06], "O98": [8.76, 3.69, 2.85], "O108": [0.17, 2.51, 3.84], "Ag113": [11.38, 6.16, 2.74]}}]}